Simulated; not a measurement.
{"formula": "CaCuGe2O6", "space_group": "P2_1/c", "property": "lattice thermal conductivity", "of": {"temperature_K": 600}, "method": {"name": "the phonons' Boltzmann equation with three-phonon, four-phonon and isotope scattering but none by spins, and wave-like tunnelling between branches, on forces from r²SCAN", "program": "The DFT code, phono3py 4.13 and FourPhonon 1.3, with our own scripts for the force constants", "known_error": "In our test of r²SCAN near 300 K on 7 crystals with such strongly damped phonons, it was typically a factor of 1.4 from the measured value, and mostly too low. None of those was a metal or a magnet, or held hydrogen."}, "notes": ["The conductivity is a mean over directions, for the perfect lattice as it is at 0 K, whether or not that survives to this temperature.", "The force constants were fitted to the forces in 36 randomly displaced supercells, with Born charges found by perturbation theory with PBEsol+U, on the crystal as relaxed in that, with a U of 7 eV on Cu.", "The forces are those of the antiferromagnetic state that was calculated, at 0 K. Heat that the spins carry is left out, and so is their scattering of phonons. That scattering would lower the lattice's part, above all where the spins are disordered. In our test at 300 K, MnF₂, MnO and MnTe, and NiO and Fe₂O₃ with a U, came out at 0.7 to 1.4 times their measured conductivities, but Cr₂O₃ at 3.4 times.", "The strongest bonds set the cubic forces' share, which says little of a loosely held atom.", "The carriers' medians are weighted by the heat that each mode carries, and that of the free path needn't be the product of the other two. These medians follow whichever modes still carry the heat, so more scattering can raise them.", "Branches are counted from the lowest at each wavevector.", "The phonons' mesh has 105 wavevectors, and a listed mode's share of the heat is that of all its equivalent wavevectors together. The modes nearest Γ also stand for the longer waves that the mesh misses, so their shares, and those of the lowest frequencies, depend on the mesh. The four-phonon rates are sampled at random, so the lifetime and share of a mode that is scattered mostly that way can be far off.", "Tunnelling between branches is in the conductivity, and is left out of the shares of the heat and of the medians.", "An element's sites are numbered in the order in which the structure lists them.", "The heat capacity and the diffusivity too are the vibrations' alone.", "Wavevectors q are in the reciprocal axes of the conventional cell.", "The remaining notes are on the crystal's structure and ground state.", "r²SCAN can choose the wrong magnetic order, or give one to a crystal that really has none."], "caution": "Some of these results are doubtful; see the notes after them.", "values": {"conductivity_W_per_m_K": 2.0, "conductivity_by_axis_W_per_m_K": {"a": 2.0, "b": 1.9, "c": 2.4}, "principal_conductivities_W_per_m_K": [1.5, 1.9, 2.6], "isotopically_pure_conductivity_W_per_m_K": 2.0, "conductivity_in_100_nm_grains_W_per_m_K": 1.9, "conductivity_by_axis_within_one_100_nm_grain_W_per_m_K": {"a": 1.8, "b": 1.8, "c": 2.2}, "frequency_below_which_heat_is_carried_in_100_nm_grains_cm-1": {"50%": 71, "90%": 212}, "percent_of_heat_by_the_lowest_three_branches_in_100_nm_grains": 59, "lattice_thermal_diffusivity_mm2_per_s": 0.62, "isochoric_heat_capacity_MJ_per_m3_K": 3.23, "heat_carriers": {"median_free_path_nm": 9.6, "median_speed_km_per_s": 2.9, "median_lifetime_ps": 2.9, "percent_of_heat_capacity_that_carries_half_the_heat": 0.62}, "frequency_below_which_heat_is_carried_cm-1": {"50%": 67, "90%": 192}, "percent_of_heat_by_frequency_cm-1": {"0 to 50": 34, "50 to 100": 44, "100 to 150": 9, "150 to 200": 4, "200 to 250": 3, "250 to 300": 2, "300 to 350": 1, "over 350": 4}, "percent_of_heat_by_branch": {"1": 23, "2": 26, "3": 14, "4": 4, "5": 7, "6": 3, "7 to 120": 23}, "modes_that_carry_the_most_heat": [{"branch": 2, "at": "q = (0, 1/5, 0)", "equivalent_wavevectors": 2, "frequency_cm-1": 26, "speed_km_per_s": 3.6, "lifetime_ps": 20, "percent_of_heat": 4.5}, {"branch": 3, "at": "q = (0, 0, 1/7)", "equivalent_wavevectors": 2, "frequency_cm-1": 56, "speed_km_per_s": 5.6, "lifetime_ps": 4.5, "percent_of_heat": 3.6}, {"branch": 3, "at": "q = (0, 1/5, 1/7)", "equivalent_wavevectors": 4, "frequency_cm-1": 71, "speed_km_per_s": 5.4, "lifetime_ps": 2.9, "percent_of_heat": 3.5}, {"branch": 3, "at": "q = (0, 1/5, 0)", "equivalent_wavevectors": 2, "frequency_cm-1": 43, "speed_km_per_s": 5.5, "lifetime_ps": 5.3, "percent_of_heat": 2.8}, {"branch": 1, "at": "q = (1/3, 0, −1/7)", "equivalent_wavevectors": 2, "frequency_cm-1": 44, "speed_km_per_s": 3.3, "lifetime_ps": 8.6, "percent_of_heat": 2.7}, {"branch": 2, "at": "q = (1/3, 1/5, −1/7)", "equivalent_wavevectors": 4, "frequency_cm-1": 53, "speed_km_per_s": 3.3, "lifetime_ps": 4.7, "percent_of_heat": 2.4}, {"branch": 2, "at": "q = (1/3, 0, −1/7)", "equivalent_wavevectors": 2, "frequency_cm-1": 46, "speed_km_per_s": 3.5, "lifetime_ps": 6.8, "percent_of_heat": 2.3}, {"branch": 1, "at": "q = (1/3, 1/5, −1/7)", "equivalent_wavevectors": 4, "frequency_cm-1": 49, "speed_km_per_s": 3.1, "lifetime_ps": 5.0, "percent_of_heat": 2.2}], "heat_capacity_weighted_anharmonic_linewidth_percent_of_frequency": 5.0, "cubic_forces_at_classical_thermal_displacements_percent_of_harmonic": 22, "four_phonon_percent_of_heat_carrying_phonons_scattering": 16, "tunnelling_percent_of_conductivity": 39}, "structure": {"cell": {"a": 10.115, "b": 9.236, "c": 5.188, "beta": 104.35}, "sites": [["Ca", "4e", 0.213, 0.0454, 0.0267], ["Cu", "4e", 0.2743, 0.661, 0.0258], ["Ge", "4e", 0.0073, 0.1488, 0.4193], ["Ge", "4e", 0.4487, 0.1507, 0.6517], ["O", "4e", 0.0608, 0.523, 0.822], ["O", "4e", 0.0999, 0.2522, 0.696], ["O", "4e", 0.1613, 0.6817, 0.2746], ["O", "4e", 0.3474, 0.0151, 0.7226], ["O", "4e", 0.3745, 0.635, 0.7589], ["O", "4e", 0.3978, 0.1912, 0.3038]], "relaxed_in": "r²SCAN", "starting_structure": "a measured one from the Crystallography Open Database"}, "ground_state": {"method": "r²SCAN", "program": "dft", "energy_above_hull_meV_per_atom": 38, "magnetic_order": "antiferromagnetic"}, "notes_on_the_results": {"notes": ["The direction of the lowest principal value lies 26° from the normal to b and c.", "The conductivity would be 13% higher without four-phonon scattering, and unchanged in the relaxation-time approximation.", "Our own correction for the longest sound waves, which phono3py's mesh samples poorly, gives 11% of the conductivity.", "The grains' walls are taken to scatter every phonon. The conductivity in grains includes 0.78 W/(m K) of tunnelling, which was calculated again with the walls' scattering added to the modes' widths. The values by axis within one grain include tunnelling.", "Tunnelling isn't calculated again for the mean values without four-phonon scattering and with one isotope of each element, but is held at 0.78 W/(m K).", "By the fitted force constants, the lowest optical mode at Γ is 73 cm⁻¹, with 44% of its kinetic energy on O (19% on O4 and 13% on O6) and 40% on Ge (39% on Ge2); and the lowest mode of the waves that double the cell, at q = (1/2, 0, 0), is 42 cm⁻¹, moving the atoms mostly along c, with 39% of its kinetic energy on Ge (39% on Ge2), 31% on O and 21% on Cu. A mode can be low because its atoms are heavy, so these shares needn't show which atom is held most loosely.", "At 600 K its phonons are strongly damped. Heat then also shifts their frequencies, which is left out, and can change the value by a third or more.", "A separate calculation of its harmonic spectrum, by frozen waves, found no imaginary mode at its own wavevectors.", "The remaining notes are on the crystal's structure and ground state.", "Without a U, the gap in r²SCAN of a compound with moments on an open d shell can be several times too narrow."]}, "run_times": {"this_property": ["Drawing of randomly displaced supercells: 14 s on 4 vCPUs (AMD EPYC).", "r²SCAN single point, 38 runs (spin-polarised): from 96 s (320 atoms, 2 k-points) to 8.6 min (240 atoms, 12 k-points) on 16 vCPUs, summing to 2.4 h.", "r²SCAN single point, 2 runs (400 atoms, 2×2×2 k-mesh, spin-polarised): 11 to 22 min each on 32 vCPUs (Intel Xeon).", "PBEsol+U single point, 3 runs (80 atoms, spin-polarised): from 14 s (12 k-points) to 44 s (40 k-points) on 16 vCPUs (AMD EPYC), summing to 79 s.", "PBEsol+U search for the lowest filling of the orbitals (80 atoms, 6 k-points, spin-polarised, light settings): 1.8 min on 16 vCPUs (AMD EPYC).", "PBEsol+U relaxation (80 atoms, 12 k-points, spin-polarised, 7 steps): 58 s on 16 vCPUs (AMD EPYC).", "PBEsol+U single point with band energies, 2 runs (80 atoms, 40 k-points, spin-polarised): 2.5 min (bands at 46 k-points) and 2.7 min (bands at 37 k-points) on 16 vCPUs (AMD EPYC).", "PBEsol+U DFPT permittivity and Born charges with their ground state (80 atoms, 16 k-points, further k-points of its own for the field's response, spin-polarised): 5.8 min on 16 vCPUs (AMD EPYC).", "phono3py and FourPhonon, phonon Boltzmann transport with three-phonon scattering and randomly sampled four-phonon processes, after a fit of force constants to given forces (40 atoms, 105 three-phonon q-points): 15 min on 16 vCPUs (AMD EPYC).", "Together these used 63 vCPU-hours."]}}